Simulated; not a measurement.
{"formula": "Co2Ni8Zn", "space_group": "C2/m", "property": "band gap", "method": {"name": "HSE06, without phonons or spin–orbit coupling", "program": "dft", "known_error": "In our tests HSE06 closed several narrow gaps, of up to 0.3 eV, and an optical one of 0.75 eV. A zero can also be false where the real crystal has a lower symmetry."}, "notes": ["The remaining notes are on the crystal's structure and ground state.", "r²SCAN puts the magnetic metals Cr, Fe and Co too low in energy beside many of their compounds, so one that has been made can seem unstable, most of all where that element is among its competing phases.", "r²SCAN can give a metal moments that are too large, or that the real one lacks, and can choose the wrong order."], "structure": {"cell": {"a": 12.651, "b": 3.516, "c": 5.485, "beta": 104.46}, "sites": [["Co", "4i", 0.2708, 0, 0.3643], ["Ni", "4i", 0.0916, 0, 0.4584], ["Ni", "4i", 0.1836, 0, 0.909], ["Ni", "4i", 0.3619, 0, 0.8131], ["Ni", "4i", 0.452, 0, 0.2776], ["Zn", "2a", 0, 0, 0]], "relaxed_in": "r²SCAN", "starting_structure": "a calculated one from the Alexandria database"}, "values": {"band_gap_eV": 0.0}, "ground_state": {"method": "r²SCAN", "program": "dft", "energy_above_hull_meV_per_atom": 19, "band_gap_eV": 0.0, "magnetic_order": "ferromagnetic"}, "notes_on_the_results": {"notes": ["Neither spin has a gap at the Fermi level in HSE06."]}, "run_times": {"this_property": ["HSE06 single point with band energies (11 atoms, 135 k-points, bands at 17 k-points, spin-polarised): 96 s on 16 vCPUs (AMD EPYC).", "HSE06 single point (11 atoms, 135 k-points, spin-polarised): 46 s on 16 vCPUs (AMD EPYC).", "Together these used 38 vCPU-minutes."]}}